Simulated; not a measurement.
{"formula": "Zn2InTaN4", "space_group": "Pmn2_1", "property": "band gap under pressure", "method": {"name": "r²SCAN, from cells of slightly less and more volume with the shape and atoms relaxed, at 0 K", "program": "dft", "known_error": "In our tests of r²SCAN on nine mostly stiff crystals without moments, the gap's dE/d ln V was on average 1.0 eV from the measured one and its dE/dP 7 meV per GPa, though a soft crystal's error per GPa can be many times that."}, "notes": ["The slopes leave out spin–orbit coupling, which can change them.", "The remaining notes are on the crystal's structure and ground state.", "The gap in r²SCAN is typically 20 to 30% too narrow, by our tests."], "structure": {"cell": {"a": 6.777, "b": 5.769, "c": 5.419}, "sites": [["Zn", "4b", 0.249, 0.1678, 0], ["In", "2a", 0, 0.3282, 0.4992], ["Ta", "2a", 0, 0.6768, 0.0015], ["N", "2a", 0, 0.3522, 0.8986], ["N", "2a", 0, 0.6815, 0.3596], ["N", "4b", 0.2342, 0.8355, 0.8777]], "relaxed_in": "r²SCAN", "starting_structure": "a calculated one from the Alexandria database"}, "values": {"gap_slope_with_pressure_meV_per_GPa": 22.3, "gap_slope_with_log_volume_eV": -3.51, "least_direct_gap_slope_with_log_volume_eV": -4.47, "hydrostatic_bulk_modulus_GPa": 157}, "ground_state": {"method": "r²SCAN", "program": "dft", "energy_above_hull_meV_per_atom": 0, "band_gap_eV": 2.14, "band_gap_with_spin_orbit_eV": 2.14, "magnetic_order": "none"}, "notes_on_the_results": {"notes": ["With 2% less and more volume (steps of 0.02 in ln V), and the shape and atoms relaxed, the pressure changes by +3.29 and −3.01 GPa, which is a bulk modulus of 157 GPa. Each 1% of volume changes a by 0.29%, b by 0.37% and c by 0.34%.", "The r²SCAN gap changes by +70 meV when squeezed and by −71 meV when stretched, so dE/d ln V is −3.51 eV and dE/dP is 22.3 meV per GPa.", "The least direct gap changes by +89 meV when squeezed and by −89 meV when stretched, so its dE/d ln V is −4.47 eV and its dE/dP is 28.4 meV per GPa."]}, "run_times": {"this_property": ["r²SCAN relaxation in a fixed cell, 6 runs (16 atoms, 200 k-points): from 12 s (2 steps) to 48 s (5 steps) on 16 vCPUs, summing to 2.5 min.", "r²SCAN single point with band energies, 3 runs (16 atoms, 48 k-points, bands at 43 k-points): 20 to 22 s each on 4 vCPUs (AMD EPYC), summing to 63 s.", "Together these used 45 vCPU-minutes."]}}